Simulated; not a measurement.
{"formula": "SrSeO4", "space_group": "I4_1/amd", "property": "band gap under pressure", "method": {"name": "r²SCAN, from cells of slightly less and more volume with the shape and atoms relaxed, at 0 K", "program": "dft", "known_error": "In our tests of r²SCAN on nine mostly stiff crystals without moments, the gap's dE/d ln V was on average 1.0 eV from the measured one and its dE/dP 7 meV per GPa, though a soft crystal's error per GPa can be many times that."}, "notes": ["The remaining notes are on the crystal's structure and ground state.", "The gap in r²SCAN is typically 20 to 30% too narrow, by our tests."], "structure": {"origin_choice": 2, "cell": {"a": 7.501, "c": 6.613}, "sites": [["Sr", "4a", 0, 0.75, 0.125], ["Se", "4b", 0, 0.25, 0.375], ["O", "16h", 0, 0.0768, 0.2224]], "relaxed_in": "r²SCAN", "starting_structure": "a calculated one from the Open Quantum Materials Database"}, "values": {"gap_slope_with_pressure_meV_per_GPa": 53.2, "gap_slope_with_log_volume_eV": -3.41, "least_direct_gap_slope_with_log_volume_eV": -3.41, "hydrostatic_bulk_modulus_GPa": 64.0}, "ground_state": {"method": "r²SCAN", "program": "dft", "energy_above_hull_meV_per_atom": 27, "band_gap_eV": 4.56, "magnetic_order": "none"}, "notes_on_the_results": {"notes": ["With 2% less and more volume (steps of 0.02 in ln V), and the shape and atoms relaxed, the pressure changes by +1.37 and −1.19 GPa, which is a bulk modulus of 64.0 GPa. Each 1% of volume changes a by 0.41% and c by 0.17%.", "The r²SCAN gap changes by +70 meV when squeezed and by −66 meV when stretched, so dE/d ln V is −3.41 eV and dE/dP is 53.2 meV per GPa.", "The gap stays direct, so the least direct gap has nearly the same slope.", "The remaining notes are on the crystal's structure and ground state.", "The crystal lies 27 meV per atom above another structure of this formula, a measured one (COD 9014342) in space group P2_1/c."]}, "run_times": {"this_property": ["r²SCAN relaxation in a fixed cell, 5 runs (12 atoms, 6×6×6 k-mesh): from 6 s (2 steps) to 12 s (1 step) on 16 vCPUs (Intel Xeon), summing to 43 s.", "r²SCAN single point with band energies, 3 runs (12 atoms, 45 k-points, bands at 38 k-points): 10 to 11 s each on 4 vCPUs (Intel Xeon), summing to 31 s.", "Together these used 14 vCPU-minutes."]}}